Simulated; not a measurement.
{"formula": "Mn5Si3O12", "space_group": "Iba2", "property": "relaxed structure and ground state", "method": {"name": "BLYP", "program": "dft", "in_general": "The crystal is relaxed with density functional theory in a plane-wave PAW code, using BLYP, a GGA functional, with spin. DFT starts from a learned potential's guess (PET-MAD or PET-OMat) where that lies near the starting structure, and from the starting structure too where the guess goes far. A few collinear magnetic orders are tried wherever a moment survives, and the relaxation keeps the starting symmetry unless such an order lowers it. All this is at 0 K, for perfectly ordered crystals, without zero-point energy, spin–orbit coupling, a Hubbard U or long-range dispersion forces."}, "values": {"volume_Å3_per_atom": 10.95, "density_g_per_cm3": 4.18, "formation_energy_eV_per_atom": -2.09, "band_gap_eV": 0.76, "least_direct_gap_eV": 0.78, "magnetic_order": "antiferromagnetic", "net_spin_moment_μB_per_formula_unit": 0.0, "largest_atomic_spin_moment_μB": 4.32}, "structure": {"cell": {"a": 11.748, "b": 12.71, "c": 11.737}, "sites": [["Mn", "4a", 0, 0, 0], ["Mn", "4b", 0, 0.5, 0.2427], ["Mn", "8c", 0.0007, 0.2497, 0.1211], ["Mn", "8c", 0.129, 0.2458, 0.8689], ["Mn", "8c", 0.2488, 0.3748, 0.62], ["Mn", "8c", 0.2498, 0.4991, 0.871], ["Si", "4a", 0, 0, 0.2448], ["Si", "4b", 0, 0.5, 0.4978], ["Si", "8c", 0.1264, 0.2498, 0.3711], ["Si", "8c", 0.25, 0.125, 0.621], ["O", "8c", 0.0316, 0.2039, 0.4653], ["O", "8c", 0.0323, 0.2951, 0.2761], ["O", "8c", 0.0572, 0.0855, 0.1554], ["O", "8c", 0.0569, 0.4143, 0.5877], ["O", "8c", 0.0947, 0.0459, 0.8392], ["O", "8c", 0.0947, 0.4551, 0.9033], ["O", "8c", 0.152, 0.2078, 0.6697], ["O", "8c", 0.1531, 0.291, 0.0724], ["O", "8c", 0.2013, 0.4582, 0.2185], ["O", "8c", 0.2017, 0.0413, 0.5235], ["O", "8c", 0.2149, 0.3358, 0.4287], ["O", "8c", 0.2168, 0.1649, 0.3139]], "relaxed_in": "BLYP", "starting_structure": "a measured one from the Crystallography Open Database", "before_relaxation": {"space_group": "Ia-3d", "cell": {"a": 11.801}, "sites": [["Mn", "16a", 0, 0, 0], ["Mn", "24c", 0.125, 0, 0.25], ["Si", "24d", 0.375, 0, 0.25], ["O", "96h", 0.0362, 0.0516, 0.6569]]}}, "measured": ["Measured at 298 K, in space group Ia-3d: a = 11.801 Å (Arlt et al., Physics and Chemistry of Minerals, 1998; COD 9006585). That crystal was made under high pressure. The relaxed volume is 6.6% larger. The relaxed crystal is less symmetric than the measured one: its cell's shape differs by strains of up to 5.3%, and its atoms are displaced by up to 0.12 Å."], "notes_on_the_results": {"notes": ["Relaxed Mn₅Si₃O₁₂: space group Iba2, 80 atoms in the primitive cell, 10.95 Å³ per atom, 4.18 g/cm³", "The crystal began in space group Ia-3d with 80 atoms in the primitive cell, and lost some of that symmetry.", "Neighbours: Mn1, Mn2, Mn4 and Mn5 have 8 O at 2.22 to 2.72 Å. Mn3 and Mn6 have 6 O (4 at 1.94 to 1.96 and 2 at 2.22 to 2.24 Å) [MnO₆ octahedron, uneven bonds, angles 87 to 94°]. Si1, Si2, Si3 and Si4 have 4 O at 1.65 to 1.68 Å [SiO₄ tetrahedron, angles 97 to 118°]. O1, O2, O5 and O6 have 1 Si at 1.67 to 1.68 Å and 3 Mn (1 at 1.94 to 1.96, 1 at 2.26 to 2.27 and 1 at 2.60 to 2.72 Å). O3, O4, O11 and O12 have 1 Si at 1.65 to 1.66 Å and 3 Mn at 2.22 to 2.37 Å. O7, O8, O9 and O10 have 1 Si at 1.66 Å and 3 Mn (1 at 1.95 to 1.96 and 2 at 2.40 to 2.48 Å). The shortest Mn–Si distance is 2.87 Å, Mn–Mn 3.28 Å and Si–Si 3.64 Å.", "Formation energy: −2.090 eV per atom, from α-Mn (space group I-43m, taken as ferrimagnetic, unlike the real metal), Si (space group Fd-3m) and O₂ molecules.", "Magnetism: antiferromagnetic, with no net moment. Spins are opposed in all of the Mn3–Mn4 pairs at 3.28 Å and in all of the Mn2–Mn6 pairs at 3.30 Å. The moments within atomic spheres, whose radii are about 0.4 of each atom's shortest bond and so grow with it, are Mn3 ±3.21, Mn6 ±3.20, Mn5 ±4.31, Mn2 ±4.19, Mn1 ±4.20, Mn4 ±4.20, O4 ±0.05, O11 ±0.06, O12 ±0.04 μB.", "This is the lowest state found from 88 collinear starts. On the structure to which parallel spins first relaxed, rougher runs with fewer k-points give the states these energies in meV per Mn, by the share of Mn–Mn pairs that are opposed: 2/3 at 3.36 Å, none at 5.21 Å and 1/3 at 5.63 Å, −14.1; 2/3 at 3.36 Å, none at 5.21 Å and 2/3 at 5.63 Å, −13.5; this order (2/3 at 3.36 Å, half at 5.21 Å and 1/3 at 5.63 Å), −13.5; 7/12 at 3.36 Å, none at 5.21 Å and 1/3 at 5.63 Å, −13.4; all at 3.36 Å, none at 5.21 Å and none at 5.63 Å, −9.4; parallel, 0. With each relaxed and with the full k-points, this state lies 15.4 meV per Mn below parallel spins. The order that is lowest in the list ends 1.9 meV per Mn above this one. The list leaves out further states, from −13.3 up.", "Parallel spins gain 61 meV per Mn on leaving the crystal's symmetry, under which the electrons share a degenerate level's orbitals equally. That comes from filling some of those orbitals rather than others, together with the distortion, and mostly from the filling if the atoms hardly move. The comparison of the orders allows for it.", "Band gap (BLYP): 0.76 eV, indirect, from the zone-boundary point k = (0.5, 0.5, 0) to Γ. The least direct gap is 0.78 eV, at a point near k = (0.33, 0.47, 0). Here k is in the reciprocal axes of the conventional cell."]}, "run_times": {"this_calculation": ["The learned potential PET-OMat, first guess at the structure, which DFT may not use (80 atoms): 8 s on 4 vCPUs (Intel Xeon).", "BLYP single point, 100 runs (spin-polarised): from 10 s to 4.5 min (both of those: 80 atoms, 3×3×3 k-mesh, light settings) on 16 vCPUs, summing to 83 min.", "BLYP relaxation, 8 runs (80 atoms, spin-polarised): from 53 s (4×4×4 k-mesh, 6 steps) to 8.8 min (4×4×4 k-mesh, 12 steps) on 16 vCPUs, summing to 31 min.", "BLYP single point with band energies, 3 runs (80 atoms, 75 k-points, spin-polarised): from 2.6 min (bands at 30 k-points) to 4.3 min (bands at 75 k-points) on 16 vCPUs (AMD EPYC), summing to 10 min.", "Together these used 33 vCPU-hours."]}}